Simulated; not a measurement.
{"formula": "Ba3AlP3", "space_group": "Cmce", "property": "Seebeck coefficient against doping and temperature", "of": {"carriers": "electrons"}, "method": {"name": "Boltzmann equation at a constant relaxation time, on r²SCAN's bands with spin–orbit coupling and without rVV10", "program": "The DFT code and BoltzTraP2 26.3.1", "known_error": "In our tests on 18 doped crystals with gaps under 1 eV in r²SCAN, it missed 76 measured coefficients by 24 μV/K in the median, and nine in ten by under 100. Our checks add no k-points between the lines that a note describes, so a value can occasionally be off by several times what they show, above all where many bands cross near an edge, as in a supercell."}, "notes": ["Each mass is that of one parabolic band with as many electrons and the same conductivity or Seebeck coefficient. Those are of the electrons alone, and count the undoped crystal's own among them.", "The values without an axis are for grains of all orientations side by side.", "While one sign of carrier conducts, the coefficient depends on how the relaxation time changes with energy, and not on its length. The second set of values has scattering in proportion to the density of states, which in doped crystals missed measurements by more, nearly always falling short, and sometimes had the wrong sign.", "The highest power factor is sought among the dopings of 10¹⁷ to 10²¹ per cm³ that give the coefficient the carriers' own sign, and leave the Fermi level within 0.5 eV of the gap.", "Doping only moves the Fermi level in the static crystal's bands, which is crude at 10²¹ per cm³. Phonon drag and polarons are left out, and whether the crystal can be so doped or so heated isn't calculated."], "caution": "Some of these results are doubtful; see the notes after them.", "structure": {"cell": {"a": 19.324, "b": 6.753, "c": 12.98}, "sites": [["Ba", "8f", 0, 0.1619, 0.1561], ["Ba", "16g", 0.1759, 0.1831, 0.8699], ["Al", "8d", 0.4183, 0, 0], ["P", "8f", 0, 0.2032, 0.4081], ["P", "16g", 0.155, 0.1849, 0.6172]], "relaxed_in": "r²SCAN+rVV10", "starting_structure": "a measured one from the Crystallography Open Database"}, "values": {"net_doping_per_cm3": [1e+18, 1e+19, 1e+20, 1e+21], "seebeck_coefficient_microvolt_per_K": {"300 K": [-466, -271, -105, -26], "600 K": [-557, -360, -175, -54], "900 K": [-464, -412, -224, -80]}, "seebeck_coefficient_with_scattering_by_density_of_states_microvolt_per_K": {"300 K": [-418, -225, -65, 17], "600 K": [-503, -306, -124, -3], "900 K": [-506, -355, -166, -23]}, "seebeck_coefficient_by_axis_microvolt_per_K": {"a": {"300 K": [-458, -262, -89, -35], "600 K": [-532, -335, -145, -59], "900 K": [-516, -382, -192, -79]}, "b": {"300 K": [-483, -288, -121, -36], "600 K": [-583, -386, -200, -72], "900 K": [-408, -442, -254, -102]}, "c": {"300 K": [-462, -268, -103, -15], "600 K": [-554, -357, -172, -34], "900 K": [-484, -405, -215, -57]}}, "conductivity_over_relaxation_time_1e18_per_ohm_m_s": {"300 K": [0.036, 0.36, 3.4, 21], "600 K": [0.033, 0.33, 3.1, 21], "900 K": [0.04, 0.29, 2.8, 20]}, "conductivity_over_relaxation_time_by_axis_1e18_per_ohm_m_s": {"a": {"300 K": [0.026, 0.26, 2.2, 6.5], "600 K": [0.021, 0.21, 1.8, 7.2], "900 K": [0.021, 0.16, 1.4, 7.3]}, "b": {"300 K": [0.025, 0.25, 2.7, 27], "600 K": [0.027, 0.27, 2.8, 27], "900 K": [0.04, 0.27, 2.7, 26]}, "c": {"300 K": [0.058, 0.57, 5.2, 30], "600 K": [0.051, 0.51, 4.7, 28], "900 K": [0.06, 0.44, 4.2, 26]}}, "undoped_seebeck_coefficient_microvolt_per_K": {"600 K": -200, "900 K": -189}, "undoped_seebeck_coefficient_with_scattering_by_density_of_states_microvolt_per_K": {"600 K": -658, "900 K": -474}, "undoped_seebeck_coefficient_by_axis_microvolt_per_K": {"a": {"600 K": -630, "900 K": -427}, "b": {"600 K": 148, "900 K": -16}, "c": {"600 K": -340, "900 K": -258}}, "undoped_conductivity_over_relaxation_time_1e18_per_ohm_m_s": {"600 K": 0.00066, "900 K": 0.024}, "undoped_conductivity_over_relaxation_time_by_axis_1e18_per_ohm_m_s": {"a": {"600 K": 0.00031, "900 K": 0.011}, "b": {"600 K": 0.00076, "900 K": 0.028}, "c": {"600 K": 0.00092, "900 K": 0.034}}, "undoped_carriers_of_each_sign_per_cm3": {"600 K": 1.3e+16, "900 K": 5.6e+17}, "fermi_level_above_the_conduction_band_bottom_eV": {"300 K": [-0.08, -0.01, 0.09, 0.36], "600 K": [-0.21, -0.09, 0.06, 0.34], "900 K": [-0.35, -0.19, 0.01, 0.32]}, "conductivity_mass_in_electron_masses": {"300 K": [0.78, 0.78, 0.83, 1.3], "600 K": [0.86, 0.86, 0.91, 1.4], "900 K": [0.96, 0.97, 1.0, 1.4]}, "seebeck_mass_in_electron_masses": {"300 K": [0.81, 0.81, 0.82, 0.87], "600 K": [0.82, 0.82, 0.83, 0.9], "900 K": [0.84, 0.84, 0.84, 0.92]}, "highest_power_factor_over_relaxation_time_1e10_W_per_m_K2_s": {"300 K": 3.8, "600 K": 9.7, "900 K": 16}, "doping_at_that_power_factor_per_cm3": {"300 K": 6e+19, "600 K": 1e+20, "900 K": 3e+20}, "seebeck_coefficient_at_that_power_factor_microvolt_per_K": {"300 K": -140, "600 K": -148, "900 K": -156}, "gap_of_these_bands_eV": 0.94}, "ground_state": {"method": "r²SCAN+rVV10", "program": "dft", "energy_above_hull_meV_per_atom": 0, "magnetic_order": "none"}, "notes_on_the_results": {"notes": ["The undoped crystal's own electrons and holes change the coefficient by 10 μV/K or more up to 10¹⁸ per cm³ at 900 K, and the second set's often at heavier doping and lower temperature too. Those values hang on the gap, and on giving electrons and holes the same relaxation time. r²SCAN usually makes a gap too narrow. HSE06 gives these bands a gap of 1.31 eV.", "The bands have a gap of 0.94 eV, against a gap of 0.95 eV without spin–orbit coupling.", "The sums count the calculated bands' states within 1.2 eV of the band edges, with BoltzTraP2's limit on the Fermi function's argument (fd._FD_XMAX) set to 60. For the second set, our script finds the mean squared velocity at each energy in bins of 0.005 meV, on up to eight randomly shifted k-meshes.", "BoltzTraP2 interpolated the bands from 450 k-points that symmetry leaves distinct, and misses further points near the edges by about 1 meV. The crystal's lattice planes lie up to 13.0 Å apart, so each k-point near a band edge was put on a line of 16 across the zone, at right angles to those planes. As a check, the sums were repeated with lines of half as many, and with a Fourier series that is smoother from one line to the next, each time with other random shifts. That changes the given tables of Seebeck coefficients and conductivities by 3% or less, with a coefficient's size taken as at least 86 μV/K and at most 500.", "The undoped values hang on the gap, and the coefficient above all on the assumption that electrons and holes have the same relaxation time. At 600 K they hold only for a perfect crystal, since a real one's defects can outnumber so few carriers. At 300 K so few carriers cross the gap that they aren't given.", "The remaining notes are on the crystal's structure and ground state.", "At its size, the gap in r²SCAN+rVV10 is typically 20 to 40% too narrow, by our tests, and can be under half the real one."]}, "run_times": {"this_property": ["r²SCAN single point (28 atoms, 12 k-points): 23 s on 4 vCPUs (Intel Xeon).", "r²SCAN single point (28 atoms, 48 k-points): 13 s on 16 vCPUs (AMD EPYC).", "r²SCAN single point with band energies, 2 runs (28 atoms, 45 k-points): 12 s (bands at 8 k-points) and 23 s (bands at 49 k-points) on 16 vCPUs (AMD EPYC).", "r²SCAN+SOC single point with band energies, 3 runs (28 atoms, 45 k-points): from 51 s (bands at 17 k-points) to 1.8 min (bands at 61 k-points) on 16 vCPUs (AMD EPYC), summing to 4.0 min.", "r²SCAN+SOC single point with band energies, 2 runs (28 atoms, 45 k-points): 5.4 min (bands at 178 k-points) and 7.5 min (bands at 177 k-points) on 16 vCPUs (Intel Xeon).", "BoltzTraP2, band interpolation and Boltzmann transport, 3 runs (28 atoms, 23 bands): from 8 s (235 irreducible k-points) to 13 s (450 irreducible k-points) on 4 vCPUs (Intel Xeon), summing to 32 s.", "Together these used 4.8 vCPU-hours."]}}